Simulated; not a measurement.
{"formula": "Zr2Co2In", "space_group": "P4/mbm", "property": "phonon spectrum", "method": {"name": "harmonic phonons by finite displacements in r²SCAN", "program": "The DFT code for the forces and phonopy 4.13 for the interpolation, with our own scripts for the force constants and sums", "known_error": "In our tests on crystals that r²SCAN makes magnetic metals, the highest optical frequency at Γ, without any longitudinal shift, was typically 4% from the measured one and at worst 19% (12 crystals), but it gave a stable ferromagnet (hcp Co) a large imaginary mode in two programs."}, "notes": ["The force constants are from frozen waves at 7 distinct wavevectors, on a superlattice that is at least 13 Å across.", "The electrons are smeared by 0.15 eV, which weakens any anomaly that comes from the Fermi surface.", "The sums over the modes are given whether or not the crystal survives to each temperature, and leave out anharmonicity, thermal expansion, the electrons' part and the spins' part.", "The k-points can move a metal's low modes far: in our tests a denser mesh raised one by half in one metal, and made a large imaginary one real in another.", "The spectrum is that of this magnetic state, and weak moments that the real metal lacks could hide an instability.", "An instability that the Fermi surface causes between the calculated wavevectors could be missed, as could a weak one to a uniform strain.", "The Debye temperature is that of a Debye spectrum with the same mean frequency, and can lie far from the usual one, which rests on the sound waves.", "The dispersion's lines are in the reciprocal axes of the conventional cell, and run from Γ up to the wave that doubles the primitive cell. A point with * is interpolated, which is least sure for the lowest branches, and can make a real mode imaginary.", "The remaining notes are on the crystal's structure and ground state.", "r²SCAN puts the magnetic metals Cr, Fe and Co too low in energy beside many of their compounds, so one that has been made can seem unstable, most of all where that element is among its competing phases.", "r²SCAN can give a metal moments that are too large, or that the real one lacks, and can choose the wrong order."], "values": {"has_imaginary_modes": false, "highest_frequency_cm-1": 263, "optical_frequencies_at_gamma_cm-1": [100, 100, 101, 117, 119, 123, 129, 132, 132, 133, 137, 137, 166, 171, 171, 179, 180, 183, 183, 183, 187, 187, 201, 213, 213, 256, 261], "frequencies_at_zone_boundary_cm-1": {"X": [66, 66, 68, 68, 96, 96, 113, 113, 113, 113, 131, 131, 142, 142, 155, 155, 173, 173, 174, 174, 185, 185, 188, 188, 196, 196, 208, 208, 260, 260], "M": [73, 73, 82, 82, 86, 86, 97, 97, 126, 126, 135, 135, 145, 145, 153, 153, 165, 165, 178, 178, 183, 183, 192, 192, 192, 192, 204, 204, 258, 258], "R": [80, 80, 95, 95, 123, 123, 127, 127, 127, 127, 143, 143, 156, 156, 159, 159, 166, 166, 176, 176, 185, 185, 199, 199, 204, 204, 211, 211, 262, 262], "Z": [80, 84, 98, 98, 108, 121, 121, 129, 129, 132, 132, 149, 159, 159, 161, 166, 172, 172, 174, 174, 178, 178, 189, 192, 200, 208, 218, 218, 260, 262], "A": [81, 81, 103, 103, 112, 112, 120, 120, 131, 131, 146, 146, 151, 151, 152, 152, 170, 170, 179, 179, 188, 188, 196, 196, 203, 203, 207, 207, 263, 263]}, "dispersion_cm-1": {"(ζ, 0, 0)": {"ζ = 0": [0, 0, 0, 100, 100, 101, 117, 119, 123, 129, 132, 132, 133, 137, 137, 166, 171, 171, 179, 180, 183, 183, 183, 187, 187, 201, 213, 213, 256, 261], "ζ = 1/4*": [35, 35, 56, 89, 94, 99, 115, 115, 118, 124, 125, 135, 140, 147, 150, 156, 164, 172, 180, 181, 181, 186, 187, 187, 189, 200, 210, 210, 257, 261], "ζ = 1/2": [66, 66, 68, 68, 96, 96, 113, 113, 113, 113, 131, 131, 142, 142, 155, 155, 173, 173, 174, 174, 185, 185, 188, 188, 196, 196, 208, 208, 260, 260]}, "(ζ, ζ, 0)": {"ζ = 0": [0, 0, 0, 100, 100, 101, 117, 119, 123, 129, 132, 132, 133, 137, 137, 166, 171, 171, 179, 180, 183, 183, 183, 187, 187, 201, 213, 213, 256, 261], "ζ = 1/4*": [40, 49, 81, 85, 94, 94, 106, 108, 114, 127, 134, 136, 138, 145, 153, 156, 168, 168, 175, 180, 183, 186, 188, 189, 189, 199, 208, 209, 258, 260], "ζ = 1/2": [73, 73, 82, 82, 86, 86, 97, 97, 126, 126, 135, 135, 145, 145, 153, 153, 165, 165, 178, 178, 183, 183, 192, 192, 192, 192, 204, 204, 258, 258]}, "(0, 0, ζ)": {"ζ = 0": [0, 0, 0, 100, 100, 101, 117, 119, 123, 129, 132, 132, 133, 137, 137, 166, 171, 171, 179, 180, 183, 183, 183, 187, 187, 201, 213, 213, 256, 261], "ζ = 1/4*": [73, 73, 92, 101, 104, 104, 118, 118, 120, 126, 136, 146, 147, 147, 150, 166, 166, 170, 170, 172, 172, 188, 189, 189, 201, 202, 212, 212, 258, 260], "ζ = 1/2": [80, 84, 98, 98, 108, 121, 121, 129, 129, 132, 132, 149, 159, 159, 161, 166, 172, 172, 174, 174, 178, 178, 189, 192, 200, 208, 218, 218, 260, 262]}}, "density_of_states": {"bin_width_cm-1": 20, "percent_of_modes": [0, 0, 1, 3, 9, 12, 12, 13, 15, 18, 9, 0, 3, 4]}, "mean_frequency_cm-1": 156, "mean_frequency_by_element_cm-1": {"Zr": 152, "Co": 178, "In": 120}, "debye_temperature_of_the_mean_frequency_K": 299, "widest_gap_cm-1": 38, "branch_groups": [{"branches": 28, "range_cm-1": [0, 218], "kinetic_energy_percent": {"Zr": 42, "Co": 36, "In": 21}}, {"branches": 2, "range_cm-1": [256, 263], "kinetic_energy_percent": {"Co": 94}}], "zero_point_energy_meV_per_atom": 29.0, "vibrational_free_energy_meV_per_atom": {"50 K": 29, "100 K": 25, "200 K": 6, "298 K": -24, "600 K": -160, "1000 K": -401}, "vibrational_entropy_J_per_K_mol_atoms": {"50 K": 2.8, "100 K": 11.1, "200 K": 24.9, "298 K": 34.1, "600 K": 51.1, "1000 K": 63.7}, "isochoric_heat_capacity_J_per_K_mol_atoms": {"50 K": 7.1, "100 K": 16.6, "200 K": 22.3, "298 K": 23.7, "600 K": 24.6, "1000 K": 24.8}, "isochoric_specific_heat_at_298_K_J_per_g_K": 0.286, "mean_on_site_force_constant_N_per_m": {"Zr": 134, "Co": 118, "In": 105}, "rms_displacement_along_one_axis_at_298_K_Å": {"Zr": 0.073, "Co": 0.078, "In": 0.078}, "rms_displacement_along_one_axis_at_0_K_Å": {"Zr": 0.037, "Co": 0.043, "In": 0.037}, "rms_displacement_by_axis_at_298_K_Å": {"Zr": {"c": 0.067, "perpendicular to c": 0.075}, "Co": {"c": 0.09, "perpendicular to c": 0.072}, "In": {"c": 0.086, "perpendicular to c": 0.073}}}, "structure": {"cell": {"a": 7.23, "c": 3.336}, "sites": [["Zr", "4g", 0.1738, 0.6738, 0], ["Co", "4h", 0.3826, 0.8826, 0.5], ["In", "2b", 0, 0, 0.5]], "relaxed_in": "r²SCAN", "starting_structure": "a calculated one from the Materials Project"}, "ground_state": {"method": "r²SCAN", "program": "dft", "energy_above_hull_meV_per_atom": 1, "magnetic_order": "antiferromagnetic"}, "notes_on_the_results": {"notes": ["The zone's boundary is listed only where a wave doubles the cell. The softest mode there has 46% of its kinetic energy on Zr, 32% on In and 22% on Co, and moves the atoms mostly perpendicular to c.", "The forces are those of its calculated antiferromagnetic order at 0 K."]}, "run_times": {"this_property": ["r²SCAN single point, 34 runs (spin-polarised): from 25 s (10 atoms, 512 k-points) to 7.9 min (40 atoms, 128 k-points) on 16 vCPUs, summing to 2.0 h.", "phonopy, phonon spectrum and thermal properties from given force constants (10 atoms): 2 s on 4 vCPUs (Intel Xeon).", "phonopy, phonon density of states from given force constants (10 atoms): 2 s on 4 vCPUs (Intel Xeon).", "phonopy, phonon dispersion from given force constants (10 atoms): 1 s on 4 vCPUs (Intel Xeon).", "Together these used 32 vCPU-hours."]}}